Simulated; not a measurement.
{"formula": "Rh2FeSn", "space_group": "I4/mmm", "property": "surface energy and work function", "of": {"face": "(0 0 1)", "termination": "half a plane of FeSn, with 2 Rh at 1.75 Å beneath it as cut"}, "method": {"name": "r²SCAN on a slab", "program": "dft", "known_error": "In our r²SCAN tests on four faces of Fe and Ni, work functions were 0.25 to 1.0 eV too low, and Fe's mean surface energy matched measurement; other magnets' are untested."}, "notes": ["Those differ slightly, which adds to the error of any difference between the runs, and can by itself fail a check.", "The slab was started in the crystal's magnetic order, and no other was tried at the face.", "The surface stress is rough: in our test on one face of a metal, it went from 0.8 to 1.9 N/m with the mesh and the thickness.", "The moments are sizes, for each element's outermost atoms, however deep those lie. Each is within a sphere whose radius is about 0.4 of its atom's shortest bond, so a change in that bond at the face changes the value by that alone.", "The cut leaves half of one plane on each side, and a face that ends in a whole plane can have very different values.", "The cut breaks 23.4 Rh–Fe (2.71 Å), 23.4 Rh–Sn (2.71 Å) and 11.7 Fe–Sn (2.92 Å) bonds per nm², for the two new faces together.", "The slab is bare and stoichiometric. A learned potential (PET-OMat) chose its cut and starting positions, from which r²SCAN relaxed it. A reconstruction may have been missed, and no other thickness was tried.", "The values leave out spin–orbit coupling.", "The remaining notes are on the crystal's structure and ground state.", "r²SCAN can give a metal moments that are too large, or that the real one lacks, and can choose the wrong order."], "caution": "The crystal's structure or ground state is in some doubt; see the notes after the results.", "structure": {"cell": {"a": 4.134, "c": 6.99}, "sites": [["Rh", "4d", 0, 0.5, 0.25], ["Fe", "2a", 0, 0, 0], ["Sn", "2b", 0, 0, 0.5]], "relaxed_in": "r²SCAN", "starting_structure": "a calculated one from the Materials Project", "slab": {"atoms": 24, "thickness_A": 10.5, "surface_cell": {"a": 5.85, "b": 5.85, "gamma": 90.0}}}, "values": {"surface_energy_J_per_m2": 2.02, "work_function_eV": 4.28, "tensile_surface_stress_averaged_over_directions_N_per_m": 0.5, "outer_atoms_move_out_from_slab_middle_A": {"Fe": -0.41, "Sn": -0.17}, "moment_within_spheres_of_topmost_atoms_μB": {"Fe": 3.38, "Rh": 0.53}, "their_moment_within_spheres_in_the_crystal_μB": {"Fe": 3.38, "Rh": 0.43}}, "ground_state": {"method": "r²SCAN", "program": "dft", "energy_above_hull_meV_per_atom": 0, "magnetic_order": "ferromagnetic"}, "notes_on_the_results": {"notes": ["Another cut of this face gives 2.19 J/m², as the mean of its two sides.", "The remaining notes are on the crystal's structure and ground state.", "Learned potentials relaxed some other structures of this formula and put them higher, and DFT didn't calculate them, so one may still be lower."]}, "run_times": {"this_property": ["The learned potential PET-OMat, first guess at the structure, which DFT may not use (4 atoms): 12 s on 4 vCPUs (AMD EPYC).", "The learned potential PET-OMat, screening and relaxations of candidate slabs, 3 runs (at most 96 atoms): from 19 s (1 face) to 79 s (13 faces) on 16 vCPUs (AMD EPYC), summing to 2.1 min.", "r²SCAN relaxation in a fixed cell, 4 runs (spin-polarised, cell with vacuum): from 30 s (12 atoms, 81 k-points, 5 steps) to 84 s (24 atoms, 40 k-points, 5 steps) on 16 vCPUs (AMD EPYC), summing to 3.6 min.", "r²SCAN single point, 6 runs (spin-polarised): from 41 s (8 atoms, 1,900 k-points) to 2.0 min (24 atoms, 96 k-points, cell with vacuum) on 16 vCPUs (AMD EPYC), summing to 7.1 min.", "r²SCAN single point, 3 runs (4 atoms, spin-polarised): from 68 s to 2.0 min (both of those: 3,724 k-points) on 4 vCPUs (AMD EPYC), summing to 5.0 min.", "r²SCAN relaxation in a fixed cell (12 atoms, 81 k-points, spin-polarised, cell with vacuum, 4 steps): 75 s on 16 vCPUs (AMD EPYC).", "r²SCAN single point (12 atoms, 196 k-points, spin-polarised, cell with vacuum): 65 s on 16 vCPUs (AMD EPYC).", "Together these used 4.4 vCPU-hours.", "These runs were for 5 cuts of its faces together."]}}